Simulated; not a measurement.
{"material": "amorphous SiO₂/largely crystalline HfO₂ with an oxide layer of 50% Ce and 50% Li", "family": "dipole layers between amorphous silica and largely crystalline hafnia", "design": {"dopant": "Li", "codopant": "Ce", "share": 50}, "added_cations_1e14_per_cm2": {"Ce": 3.63, "Li": 3.63}, "method": "Learned potentials made this structure. NEP89 quenched the two films, and PET-MAD relaxed them, and then, with every mass set to 25 u, melted the middle of the stack at 5000 K, held it at 3200 K for 4.5 ps, cooled it to 1400 K in 9 ps and then to 100 K, and relaxed it. r²SCAN at 500 eV (PAW, Γ point, dipole correction) then relaxed it for up to 12 steps, towards 0.12 eV/Å. Atoms tagged 0 stayed where the potentials put them, and those tagged 2 moved as one body. The undoped stacks' and crystalline oxides' values were calculated beforehand in the DFT code, with the same PAW files. A threshold shift is the vacuum step of a blank, which is the same stack with a layer of HfO₂, less this stack's.", "check_against_measurements": "This method missed its check: for six elements, differences between mean shifts were 0.32 V off, where 0.25 was allowed and predicting no change gives 0.44. That supports a large change's direction, and not its size. The other quantities are unchecked. No measured shift was compared for Ce. No measured shift was compared for Li.", "limits": "There is no silicon channel, gate metal or fixed charge, and the layer was put at the interface by hand. The potentials have no explicit long-range electrostatics. PET-MAD's energies favour large dipoles more than r²SCAN's do, so it probably exaggerates differences between layers. The slab's free faces can set its gap. The melt's height is fixed by an assumed volume for each oxide, which the added thickness mostly repeats.", "note": "This is one small glass. Its step scatters from glass to glass by 0.6 to 1.2 V, depending on the layer, so only the mean of many is a prediction. A state's shares are as the DFT code divides it among the atoms, and another division would give other shares.", "zero_of_the_shifts": "The blank only adds HfO₂ to HfO₂, which should shift nothing, yet its vacuum step lies 0.26 ± 0.05 V from that of the stack with no layer, for an unknown cause. So the zero of these shifts is unsure by about that much, and those from the blank were mostly more negative than the measured ones.", "threshold_shift_of_all_cells_V": {"mean": -0.729, "standard_error": 0.064, "cells": 121, "mean_from_the_stack_with_no_layer": -0.467}, "r2SCAN": {"vacuum_step_hafnia_less_silica_eV": -1.718, "slab_gap_eV": 1.218, "highest_filled_state_shares": {"O": 0.96, "Si": 0.0, "Hf": 0.04, "Li": 0.0, "Ce": 0.0}, "lowest_empty_state_shares": {"O": 0.04, "Si": 0.0, "Hf": 0.0, "Li": 0.0, "Ce": 0.96}, "threshold_shift_V": -0.14, "largest_force_left_eV_per_angstrom": 0.047, "dopants": {"Ce": {"effective_coordination_number": 5.03, "oxygen_bond_angstrom": 2.217, "share_of_its_oxygens_on_Si": 0.61, "share_of_its_oxygens_on_Hf": 0.44}, "Li": {"effective_coordination_number": 3.12, "oxygen_bond_angstrom": 1.94, "share_of_its_oxygens_on_Si": 0.77, "share_of_its_oxygens_on_Hf": 0.38}}, "Si_O_Si_bridges": 40, "oxygens_on_one_Si": 16, "O_O_bonds": 0}, "structure_from_the_learned_potentials": {"cell_angstrom": [10.5, 10.5, 29.0], "elements": "O O Si O Si O O O O O Si Si O O O O O O O Si O O Si O O O O O Si O O O O Si O Si O Si O O Si O O O Si O O O Si O Si Si Si Si Si O O O O O O O O O Si Si Si Si O Si O Si Hf O O O Hf Hf O O O O O O Hf Hf O O O O O O O O O O O O O O O Hf Hf O O Hf Hf O O Hf Hf O O O Hf O O Hf Hf Hf O Hf O O O O O Hf O O Hf Hf O Hf O O O O Hf Hf O O Hf Hf Li Ce O Ce Ce Ce O Li O O Li O O O O O Li O", "tags": "000100110111100000111011001101010000010101100100101111111100111110000000112212212121222121111221222222112111122221221122112121122211211112121112111111111111111111", "positions_angstrom": [[3.497, 2.172, 6.49], [4.709, 10.22, 8.817], [0.591, 2.062, 8.852], [7.364, 2.536, 9.449], [2.102, 1.363, 6.5], [1.678, 7.81, 5.392], [9.738, 8.355, 13.169], [8.274, 5.044, 15.833], [9.574, 1.588, 8.508], [8.432, 0.552, 10.812], [7.103, 4.05, 9.916], [9.187, 6.967, 12.57], [5.973, 4.277, 11.079], [1.025, 2.388, 5.835], [9.637, 4.157, 6.583], [4.038, 8.484, 6.044], [7.383, 0.137, 8.459], [5.687, 0.768, 6.65], [4.701, 8.478, 10.84], [5.033, 5.383, 11.773], [0.326, 5.83, 10.047], [10.448, 8.305, 9.125], [4.6, 0.998, 9.839], [8.501, 4.483, 10.563], [1.365, 6.654, 7.773], [8.922, 6.267, 8.204], [8.814, 7.165, 10.962], [2.364, 7.98, 10.058], [2.509, 8.99, 6.15], [6.866, 9.324, 12.144], [2.26, 10.498, 5.625], [3.265, 0.872, 10.668], [4.19, 7.248, 8.421], [8.236, 1.189, 9.327], [9.948, 6.637, 5.857], [6.011, 10.142, 7.791], [7.526, 5.428, 6.163], [3.874, 7.377, 9.981], [5.747, 3.474, 6.565], [4.665, 8.903, 13.396], [4.978, 2.168, 7.104], [10.375, 5.854, 12.854], [0.669, 2.204, 10.436], [4.911, 2.234, 8.748], [9.001, 5.64, 6.712], [8.019, 6.276, 13.533], [5.216, 6.1, 6.525], [1.629, 1.094, 8.049], [8.06, 2.592, 13.861], [0.963, 3.523, 8.212], [5.584, 8.335, 12.215], [9.676, 6.867, 9.569], [3.491, 8.974, 14.512], [2.855, 4.083, 13.532], [7.216, 5.335, 14.606], [3.955, 5.934, 10.68], [5.823, 6.729, 12.282], [4.268, 4.709, 13.016], [6.573, 4.87, 8.618], [2.074, 9.091, 7.703], [2.778, 2.892, 17.681], [5.814, 0.917, 10.941], [7.316, 1.398, 13.02], [3.245, 2.74, 14.381], [7.108, 0.401, 11.751], [6.244, 4.941, 7.011], [4.938, 7.596, 7.053], [1.471, 7.997, 8.698], [6.199, 8.6, 7.325], [1.042, 6.544, 6.174], [1.518, 5.007, 5.89], [0.704, 3.779, 6.61], [0.216, 6.672, 18.307], [5.961, 8.97, 16.24], [6.397, 6.529, 21.793], [9.897, 4.006, 21.603], [6.867, 1.771, 19.263], [8.147, 5.414, 22.085], [8.143, 9.293, 23.538], [9.19, 7.946, 18.684], [6.397, 4.005, 21.601], [5.598, 5.45, 18.397], [2.897, 6.528, 21.794], [1.294, 0.079, 19.981], [4.646, 5.415, 22.085], [1.145, 0.166, 22.07], [8.15, 6.854, 23.605], [8.217, 0.126, 20.007], [9.896, 1.286, 21.785], [3.742, 5.361, 16.823], [9.835, 4.828, 17.76], [1.036, 2.578, 19.525], [8.746, 2.438, 18.963], [4.644, 9.294, 23.542], [4.647, 6.853, 23.608], [9.471, 10.319, 17.686], [6.394, 9.257, 21.589], [4.645, 4.04, 23.554], [9.897, 6.531, 21.783], [4.644, 1.598, 23.599], [9.897, 9.26, 21.587], [6.397, 8.004, 23.175], [7.579, 5.152, 18.02], [2.9, 0.33, 17.932], [2.897, 9.255, 21.588], [10.096, 3.866, 19.589], [9.971, 9.647, 19.5], [4.786, 2.666, 19.378], [5.903, 5.959, 15.241], [1.145, 5.414, 22.084], [9.897, 8.002, 23.17], [1.147, 4.04, 23.556], [1.146, 1.598, 23.601], [4.317, 0.203, 19.984], [2.897, 8.003, 23.176], [2.896, 1.281, 21.783], [0.867, 5.505, 19.841], [4.823, 10.364, 17.086], [9.896, 2.747, 23.183], [6.396, 2.747, 23.181], [8.362, 1.912, 15.309], [2.535, 1.733, 15.994], [8.145, 4.04, 23.557], [8.76, 8.846, 15.609], [2.895, 4.004, 21.6], [4.285, 8.48, 18.189], [1.252, 8.26, 18.983], [4.645, 0.165, 22.069], [1.142, 6.853, 23.605], [6.396, 1.281, 21.787], [5.072, 6.921, 16.84], [2.873, 1.825, 19.445], [8.146, 1.598, 23.603], [2.95, 9.251, 19.427], [2.068, 9.015, 13.744], [6.636, 0.319, 17.929], [0.634, 6.838, 16.311], [1.145, 9.293, 23.541], [4.671, 3.74, 17.614], [8.146, 0.168, 22.07], [8.296, 5.153, 19.871], [2.032, 5.109, 14.466], [7.762, 8.962, 17.227], [2.896, 2.747, 23.179], [5.196, 2.52, 14.575], [10.473, 4.169, 11.328], [1.952, 3.678, 12.27], [9.75, 1.787, 16.85], [10.452, 4.912, 15.077], [0.229, 8.942, 14.973], [9.409, 3.303, 13.334], [2.214, 2.064, 11.404], [3.65, 10.396, 15.338], [0.779, 3.054, 15.892], [2.541, 6.27, 15.785], [6.737, 3.267, 17.766], [6.893, 3.778, 14.043], [7.149, 7.072, 17.443], [4.733, 1.895, 16.434], [0.88, 0.495, 15.784], [2.793, 9.66, 11.269], [3.578, 7.765, 15.56]]}, "structure_after_r2SCAN": {"cell_angstrom": [10.5, 10.5, 29.0], "elements": "O O Si O Si O O O O O Si Si O O O O O O O Si O O Si O O O O O Si O O O O Si O Si O Si O O Si O O O Si O O O Si O Si Si Si Si Si O O O O O O O O O Si Si Si Si O Si O Si Hf O O O Hf Hf O O O O O O Hf Hf O O O O O O O O O O O O O O O Hf Hf O O Hf Hf O O Hf Hf O O O Hf O O Hf Hf Hf O Hf O O O O O Hf O O Hf Hf O Hf O O O O Hf Hf O O Hf Hf Li Ce O Ce Ce Ce O Li O O Li O O O O O Li O", "tags": "000100110111100000111011001101010000010101100100101111111100111110000000112212212121222121111221222222112111122221221122112121122211211112121112111111111111111111", "positions_angstrom": [[3.497, 2.172, 6.49], [4.709, 10.22, 8.817], [0.591, 2.062, 8.852], [7.37, 2.538, 9.451], [2.102, 1.363, 6.5], [1.678, 7.81, 5.392], [9.945, 8.44, 13.066], [8.488, 5.079, 15.753], [9.574, 1.588, 8.508], [8.495, 0.584, 10.803], [7.153, 4.06, 9.894], [9.315, 7.052, 12.539], [6.049, 4.3, 11.075], [1.025, 2.388, 5.835], [9.637, 4.157, 6.583], [4.038, 8.484, 6.044], [7.383, 0.137, 8.459], [5.687, 0.768, 6.65], [4.716, 8.514, 10.857], [5.144, 5.447, 11.734], [0.363, 5.857, 10.042], [10.448, 8.305, 9.125], [4.61, 0.999, 9.834], [8.566, 4.49, 10.512], [1.365, 6.654, 7.773], [8.922, 6.267, 8.204], [8.86, 7.172, 10.96], [2.369, 7.982, 10.062], [2.509, 8.99, 6.15], [7.009, 9.351, 12.053], [2.26, 10.498, 5.625], [3.298, 0.887, 10.701], [4.19, 7.248, 8.421], [8.236, 1.189, 9.327], [9.948, 6.637, 5.857], [6.011, 10.142, 7.791], [7.526, 5.428, 6.163], [3.89, 7.416, 9.981], [5.747, 3.474, 6.565], [4.932, 8.994, 13.399], [4.978, 2.168, 7.104], [10.478, 5.923, 12.858], [0.7, 2.222, 10.437], [4.911, 2.234, 8.748], [9.001, 5.64, 6.712], [8.147, 6.449, 13.55], [5.216, 6.1, 6.525], [1.629, 1.094, 8.049], [8.121, 2.676, 13.779], [0.963, 3.523, 8.212], [5.713, 8.382, 12.151], [9.692, 6.865, 9.55], [3.748, 9.196, 14.466], [2.978, 4.194, 13.476], [7.387, 5.433, 14.573], [4.026, 5.976, 10.683], [5.969, 6.778, 12.216], [4.41, 4.803, 13.012], [6.573, 4.87, 8.618], [2.074, 9.091, 7.703], [3.036, 3.157, 17.602], [5.844, 0.908, 10.915], [7.344, 1.518, 12.926], [3.375, 2.871, 14.339], [7.155, 0.445, 11.713], [6.244, 4.941, 7.011], [4.938, 7.596, 7.053], [1.471, 7.997, 8.698], [6.199, 8.6, 7.325], [1.042, 6.544, 6.174], [1.518, 5.007, 5.89], [0.704, 3.779, 6.61], [0.541, 7.003, 18.182], [6.256, 9.243, 16.162], [6.772, 6.851, 21.658], [10.272, 4.328, 21.468], [7.205, 2.057, 19.166], [8.522, 5.735, 21.95], [8.518, 9.615, 23.404], [9.513, 8.243, 18.608], [6.772, 4.326, 21.466], [5.909, 5.716, 18.327], [3.272, 6.85, 21.66], [1.646, 0.399, 19.838], [5.021, 5.736, 21.95], [1.52, 0.488, 21.936], [8.525, 7.176, 23.47], [8.588, 0.493, 19.883], [10.271, 1.607, 21.65], [3.939, 5.678, 16.883], [10.15, 5.194, 17.616], [1.453, 2.961, 19.685], [9.143, 2.737, 18.726], [5.019, 9.616, 23.408], [5.022, 7.175, 23.473], [9.738, 10.591, 17.58], [6.769, 9.579, 21.455], [5.02, 4.362, 23.419], [10.272, 6.853, 21.648], [5.02, 1.92, 23.465], [10.272, 9.582, 21.453], [6.772, 8.325, 23.041], [7.88, 5.404, 17.931], [3.212, 0.595, 17.801], [3.272, 9.576, 21.454], [10.472, 4.171, 19.449], [10.324, 9.953, 19.375], [5.098, 2.964, 19.281], [6.104, 6.033, 15.288], [1.52, 5.736, 21.949], [10.272, 8.323, 23.035], [1.522, 4.362, 23.421], [1.521, 1.919, 23.467], [4.675, 0.5, 19.833], [3.272, 8.325, 23.041], [3.271, 1.602, 21.649], [1.206, 5.839, 19.688], [5.153, 10.674, 16.981], [10.272, 3.069, 23.048], [6.771, 3.068, 23.047], [8.301, 1.938, 15.22], [2.739, 1.908, 15.982], [8.52, 4.362, 23.423], [9.055, 9.117, 15.514], [3.27, 4.326, 21.465], [4.643, 8.75, 18.123], [1.583, 8.601, 18.791], [5.02, 0.486, 21.934], [1.517, 7.174, 23.47], [6.771, 1.603, 21.652], [5.325, 7.175, 16.829], [3.197, 2.119, 19.364], [8.521, 1.92, 23.469], [3.292, 9.547, 19.312], [2.36, 9.246, 13.607], [6.971, 0.623, 17.825], [0.866, 7.124, 16.138], [1.52, 9.614, 23.407], [4.944, 4.013, 17.525], [8.521, 0.489, 21.935], [8.653, 5.414, 19.752], [2.215, 5.268, 14.422], [8.05, 9.214, 17.134], [3.271, 3.068, 23.044], [5.323, 2.75, 14.45], [10.535, 4.192, 11.31], [2.057, 3.772, 12.243], [9.829, 1.982, 16.615], [10.67, 5.16, 15.079], [0.493, 9.154, 14.787], [9.52, 3.325, 13.325], [2.276, 2.14, 11.376], [3.917, 10.632, 15.252], [0.941, 3.246, 15.899], [2.808, 6.485, 15.69], [7.03, 3.523, 17.699], [7.018, 3.919, 13.956], [7.472, 7.316, 17.32], [5.002, 2.175, 16.337], [1.085, 0.691, 15.662], [2.829, 9.696, 11.407], [3.794, 8.015, 15.55]]}, "run_times": ["melt and quench of 2 cells with the learned potential PET-MAD, 64 runs (162 atoms): 2,129 to 5,358 s each on 4 vCPUs (AMD EPYC, Intel Xeon).", "r²SCAN relaxation, 128 runs (162 atoms): 332 to 5,263 s each on 16 vCPUs (AMD EPYC, Intel Xeon).", "HSE06 single point, 4 runs (162 atoms): 456 to 1,578 s each on 16 vCPUs (AMD EPYC, Intel Xeon)."]}